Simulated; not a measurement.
{"formula": "C7H7ClN2", "space_group": "Cc", "property": "refractive index and optical absorption", "method": {"name": "r²SCAN+rVV10 by independent particles, moved to HSE06's gap, without excitons, local fields, phonons or spin–orbit coupling", "program": "dft", "known_error": "In our tests on three crystals of molecules or rare-gas atoms the refractive index was 6 to 9% too high, partly because their relaxed cells are denser than the measured ones."}, "notes": ["Local fields, which are strong in a molecule or a molecular ion, would lower the index most along its bonds, and can halve the birefringence.", "The onsets rest on HSE06's gap, which is too narrow in such crystals, and leave out excitons, which lower a real edge and so take back much of that error, or reverse it. In our two tests, that gap lay 0.3 and 0.4 eV above the measured edge of absorption.", "The remaining notes are on the crystal's structure and ground state.", "In a crystal of molecules, the gap in r²SCAN+rVV10 was typically 35 to 45% narrower than by G₀W₀ in our tests."], "values": {"refractive_index_at_long_wavelengths": 1.81, "electronic_permittivity": 3.26, "refractive_index_at_589_nm": 1.85, "refractive_index_at_589_nm_by_polarisation": {"at 35° from c": 1.58, "along b": 1.95, "at 30° from a": 2.01}, "birefringence_at_long_wavelengths": 0.379, "birefringence_at_589_nm": 0.425, "abbe_number": 23, "onset_of_direct_absorption_at_1_per_μm_eV": 4.53, "onset_above_band_gap_eV": 0.17, "onset_of_direct_absorption_at_10_per_μm_eV": 4.57, "direct_absorption_at_589_nm_per_μm": 0, "efficiency_of_an_ideal_solar_cell_0.5_μm_thick_by_direct_absorption_percent": 0.0}, "structure": {"cell": {"a": 5.598, "b": 15.18, "c": 8.051, "beta": 94.59}, "sites": [["C", "4a", 0, 0.0318, 0], ["C", "4a", 0.0318, 0.0589, 0.4786], ["C", "4a", 0.1617, 0.091, 0.9413], ["C", "4a", 0.2258, 0.0888, 0.3944], ["C", "4a", 0.3566, 0.0604, 0.8613], ["C", "4a", 0.3691, 0.3825, 0.0482], ["C", "4a", 0.3878, 0.0295, 0.337], ["H", "4a", 0.1004, 0.2045, 0.2883], ["H", "4a", 0.1364, 0.1611, 0.9579], ["H", "4a", 0.2595, 0.2195, 0.4731], ["H", "4a", 0.4039, 0.1949, 0.3006], ["H", "4a", 0.3501, 0.4443, 0.5644], ["H", "4a", 0.4825, 0.1067, 0.8147], ["H", "4a", 0.5355, 0.0543, 0.2712], ["N", "4a", 0.2352, 0.3374, 0.1101], ["N", "4a", 0.2509, 0.1821, 0.3619], ["Cl", "4a", 0.2372, 0.2913, 0.6816]], "relaxed_in": "r²SCAN+rVV10", "starting_structure": "a measured one from the Crystallography Open Database"}, "ground_state": {"method": "r²SCAN+rVV10", "program": "dft", "energy_above_hull_meV_per_atom": 229, "magnetic_order": "none"}, "notes_on_the_results": {"notes": ["Every transition is moved up by 0.85 eV, which makes the least direct gap 4.50 eV, as in HSE06. The band gap in HSE06 is 4.36 eV, and without phonons nothing is absorbed between the two.", "The transition across r²SCAN+rVV10's least direct gap, at Γ, is weak: its Kane energy 2|p|²/m is 0.12 eV, as a mean over polarisations. The first transition at that point whose mean Kane energy is 1 eV or more lies 0.71 eV higher. But absorption is strong just above that gap, so the transition across the least direct gap doesn't describe the edge.", "Some polarisation reaches 1 per μm at 4.52 eV, and at 4.61 eV all of them do, a spread of 0.09 eV. The first polarisation lies at 41° from c and the last at 45° from a, 89° apart.", "Up to 12 eV, the mean ε₂, smoothed by 0.1 eV, has peaks of 5.5 at 5.3 eV, 4.2 at 9.1 eV and 2.8 at 10.7 eV."]}, "run_times": {"this_property": ["HSE06 single point with band energies (34 atoms, 20 k-points, bands at 4 k-points): 24 s on 16 vCPUs (AMD EPYC).", "r²SCAN+rVV10 single point with independent-particle optics (34 atoms, 48 k-points, 24-point k-mesh for the optics, 135 bands, k·p interpolation between the k-points): 24 s on 16 vCPUs (AMD EPYC).", "r²SCAN+rVV10 single point with independent-particle optics (34 atoms, 48 k-points, 1 k-point for the optics, 52 empty bands): 24 s on 16 vCPUs (AMD EPYC).", "Together these used 19 vCPU-minutes."]}}